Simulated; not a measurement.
{"formula": "Sr6Bi2PN", "space_group": "P2_1/c", "property": "band gap under pressure", "method": {"name": "r²SCAN+rVV10, from cells of slightly less and more volume with the shape and atoms relaxed, at 0 K", "program": "dft", "known_error": "In our tests of r²SCAN on nine mostly stiff crystals without moments, the gap's dE/d ln V was on average 1.0 eV from the measured one and its dE/dP 7 meV per GPa, though a soft crystal's error per GPa can be many times that."}, "notes": ["The slopes leave out spin–orbit coupling, which can change them.", "The remaining notes are on the crystal's structure and ground state.", "Without spin–orbit coupling, the gap in r²SCAN+rVV10 of a compound of Pb, Bi or Po can be far wider than the real one, as it is in PbTe and Bi₂Te₃.", "With spin–orbit coupling a gap in r²SCAN+rVV10 is usually too narrow, so it needn't be nearer the real one than the gap without."], "values": {"gap_slope_with_pressure_meV_per_GPa": 66.2, "gap_slope_with_log_volume_eV": -2.68, "least_direct_gap_slope_with_log_volume_eV": -2.68, "hydrostatic_bulk_modulus_GPa": 40.5}, "structure": {"cell": {"a": 7.683, "b": 7.71, "c": 13.352, "beta": 125.06}, "sites": [["Sr", "4e", 0.2099, 0.0097, 0.2639], ["Sr", "4e", 0.2535, 0.6971, 0.0289], ["Sr", "4e", 0.3319, 0.2235, 0.0277], ["Bi", "4e", 0.2552, 0.0298, 0.7502], ["P", "2a", 0, 0, 0], ["N", "2d", 0.5, 0, 0.5]], "relaxed_in": "r²SCAN+rVV10", "starting_structure": "a calculated one from the Alexandria database"}, "ground_state": {"method": "r²SCAN+rVV10", "program": "dft", "energy_above_hull_meV_per_atom": 36, "band_gap_eV": 0.95, "band_gap_with_spin_orbit_eV": 0.74, "magnetic_order": "none"}, "notes_on_the_results": {"notes": ["With 2% less and more volume (steps of 0.02 in ln V), and the shape and atoms relaxed, the pressure changes by +0.84 and −0.78 GPa, which is a bulk modulus of 40.5 GPa. Each 1% of volume changes a by 0.33%, b by 0.38% and c by 0.30%, and the angles too.", "The r²SCAN+rVV10 gap changes by +51 meV when squeezed and by −56 meV when stretched, so dE/d ln V is −2.68 eV and dE/dP is 66.2 meV per GPa.", "The gap stays direct, so the least direct gap has nearly the same slope."]}, "run_times": {"this_property": ["r²SCAN+rVV10 relaxation in a fixed cell, 7 runs (20 atoms, 75 k-points): from 22 s (1 step) to 74 s (4 steps) on 16 vCPUs (Intel Xeon), summing to 5.1 min.", "r²SCAN+rVV10 single point with band energies, 3 runs (20 atoms, 36 k-points, bands at 38 k-points): 18 to 25 s each on 16 vCPUs (Intel Xeon), summing to 67 s.", "Together these used 1.7 vCPU-hours."]}}